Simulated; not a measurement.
{"fragment": "F", "formula": "F", "face": "MnP-type RhSi(011)", "about": "Part of a network of reactions for the thermal atomic layer deposition of RhSi on itself. The slab was cut from the crystal at rev-vdW-DF2's lattice (a = 5.570, b = 3.107, c = 6.393 Å), and is 7.0 Å thick, with its lowest 50% of atoms held and Si outermost. In rev-vdW-DF2 it had the lowest surface energy of 38 endings of 9 low-index faces that aren't polar, each in its smallest cell, at chemical potentials midway between those of the film's equilibria with its two neighbouring solids. In rev-vdW-DF2's tests of this slab with Cl, CO and an adatom, a finer k-mesh than the energies' moved an energy of adsorption by up to 0.02 eV (1.2%), and more held layers by 0.05 eV (3.8%), where the percentages are of those energies' mean size. The film is taken to be this form of the crystal, though it may grow in another, or be amorphous.", "method": "Plane-wave PAW DFT. rev-vdW-DF2 made the structures and vibrations, from starts that learned potentials proposed, and r²SCAN+rVV10, optB88-vdW and RPBE are single points on those structures. optB88-vdW is close kin to rev-vdW-DF2, so their agreement shows little, and RPBE has no dispersion, so it binds large fragments too weakly. A star marks what is adsorbed. Each fragment is alone in its cell on a clean face, where a film that grows is crowded and rough. Energies are electronic, with no zero-point energy unless they say so. The slab is Rh48Si48, with its lowest 48 atoms held, in a cell of 1.58 nm² by 22.5 Å, with a dipole correction. Its k-mesh is 2×2 shifted for structures and 2×2 shifted for energies, which are extrapolated from a Gaussian smearing of 0.2 eV. Each energy had a search for lower electronic states. rev-vdW-DF2's also tested for a magnet, and the other methods have spin only where it found one. Free molecules and solids were relaxed in rev-vdW-DF2 too, in cells and meshes of their own, and each method has one cutoff for them and the slab. Atoms count as bonded within 1.22 times the sum of their covalent radii plus 0.1 Å, and hollows of different stacking aren't told apart. Wavenumbers are with the slab held still, so by the reduced mass the stretch of a bond to one of its atoms is too low, by up to about half where that atom is much the lighter.", "search": "The learned potential PET-MAD relaxed 32 starts, which were made by docking it at random sites. Another learned potential relaxed 48 more starts. DFT relaxed 2 of the proposed structures.", "known_errors": ["Against 9 binding energies of H, O and small molecules on Ru, Rh and Ir, derived from measurements, the mean absolute error was 0.33 eV (29% of the mean size) in rev-vdW-DF2, 0.49 (43%) in r²SCAN+rVV10, 0.33 (29%) in optB88-vdW and 0.29 (25%) in RPBE. In rev-vdW-DF2, all of them were too strong. RPBE's error is mostly that of NH₃ and two alkanes, which it binds too weakly or not at all. In rev-vdW-DF2, 7 differences between them of over 0.2 eV (0.61 on average) were 25% off, and 100% had the right sign. So rev-vdW-DF2 missed our pass mark (0.2 eV and 25%, with differences under 50% off and 85% right in sign). Trends between faces are barely tested. No measured case had a halogen, a precursor or a large ligand, or was on Mo or a compound.", "A random 75 early fragments were searched again, about three times as hard and from another seed. In rev-vdW-DF2 that found a state over 0.1 eV lower (3% of a mean formation energy) in 6 of them, by at most 0.8 eV. The larger ones among them had had about 50 to 65 starts on PET-MAD, where later ones have 112."], "adsorption_energy_eV": {"reaction": "F(g) → F*", "unpaired_electrons_in_the_gas": 1, "rev-vdW-DF2": -5.49, "r²SCAN+rVV10": -5.41, "optB88-vdW": -5.49, "RPBE": -5.09, "range": "0.40 eV, 7% of their mean size (0.08 eV without RPBE)", "signs": "agree"}, "formation_energy_eV": {"reaction": "HF(g) → F* + 0.5 H2(g)", "rev-vdW-DF2": -1.6, "r²SCAN+rVV10": -1.74, "optB88-vdW": -1.7, "RPBE": -1.41, "range": "0.33 eV, 20% of their mean size (0.14 eV without RPBE)", "signs": "agree"}, "desorption": {"about": "Whole, by detailed balance with an ideal gas, assuming that every collision sticks with no barrier, on 15 sites a nm². It may react sooner. The adsorbate's atoms vibrate harmonically on a rigid slab, with imaginary modes and those under 50 cm⁻¹ raised to that, which understates the entropy of what is loosely bound.", "°C": [200, 300, 400], "rev-vdW-DF2_zero_point_change_on_adsorbing_eV": 0.06, "free_energy_of_adsorption_at_10_Pa_eV": {"rev-vdW-DF2": [-4.47, -4.26, -4.05], "r²SCAN+rVV10": [-4.39, -4.18, -3.97], "optB88-vdW": [-4.47, -4.26, -4.05], "RPBE": [-4.07, -3.86, -3.65]}, "log10_rate_constant_per_s": {"rev-vdW-DF2": [-43.3, -33.2, -26.2], "r²SCAN+rVV10": [-42.5, -32.6, -25.6], "optB88-vdW": [-43.3, -33.2, -26.1], "RPBE": [-39.0, -29.7, -23.1], "range": [4.3, 3.5, 3.1], "range_without_RPBE": [0.8, 0.6, 0.6]}}, "in_rev-vdW-DF2": {"bonded": "F to 1 Si", "bonds_to_the_slab_Å": {"F1–Si(s)": [1.62]}, "bader_charge_e": -0.86, "work_function_eV": {"clean": 4.84, "with_it": 5.09}, "largest_move_of_a_slab_atom_Å": 0.23, "wavenumbers_cm-1": "125 145 620", "poses_and_their_eV_above_it_on_the_structures_mesh": [["F to 1 Si", 0.0], ["F to 2 Rh", 2.11]], "structure_Å": "F1 0.00 0.00 1.84; Si(s) -0.19 0.10 0.23"}, "run_times": ["a search for a fragment's poses with the learned potential PET-MAD (97 atoms): 79 s on 16 vCPUs (AMD EPYC).", "relaxations with a learned potential, and not DFT (97 atoms): 5 s on one shared H100.", "rev-vdW-DF2 relaxation of a slab, 3 runs (96 to 97 atoms): 34 to 65 s each on 16 vCPUs (AMD EPYC).", "rev-vdW-DF2 single point on a slab, with a search for lower electronic states, 3 runs (96 to 97 atoms): 20 to 266 s each on 16 vCPUs (AMD EPYC).", "r²SCAN+rVV10 single point on a slab, with a search for lower electronic states, 2 runs (96 to 97 atoms): 98 to 177 s each on 16 vCPUs (AMD EPYC).", "optB88-vdW single point on a slab, with a search for lower electronic states, 2 runs (96 to 97 atoms): 34 to 46 s each on 16 vCPUs (AMD EPYC).", "RPBE single point on a slab, with a search for lower electronic states, 2 runs (96 to 97 atoms): 19 to 39 s each on 16 vCPUs (AMD EPYC).", "rev-vdW-DF2 force constants of an adsorbate by finite differences in the DFT code (97 atoms): 127 s on 16 vCPUs (AMD EPYC)."]}